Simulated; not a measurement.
{"formula": "TiOBr", "space_group": "Pmmn", "property": "relaxed structure and ground state", "method": {"name": "PBEsol", "program": "dft", "in_general": "The crystal is relaxed with density functional theory in a plane-wave PAW code, using PBEsol, a GGA functional, with spin. DFT starts from a learned potential's guess (PET-MAD or PET-OMat) where that lies near the starting structure, and from the starting structure too where the guess goes far. A few collinear magnetic orders are tried wherever a moment survives, and the relaxation keeps the starting symmetry unless such an order lowers it. All this is at 0 K, for perfectly ordered crystals, without zero-point energy, spin–orbit coupling, a Hubbard U or long-range dispersion forces."}, "values": {"volume_Å3_per_atom": 18.25, "density_g_per_cm3": 4.36, "formation_energy_eV_per_atom": -2.204, "band_gap_eV": 0.0, "magnetic_order": "none"}, "structure": {"origin_choice": 2, "cell": {"a": 3.341, "b": 4.016, "c": 8.162}, "sites": [["Ti", "2a", 0.25, 0.25, 0.0734], ["O", "2b", 0.25, 0.75, 0.0675], ["Br", "2b", 0.25, 0.75, 0.6873]], "relaxed_in": "PBEsol", "starting_structure": "a measured one from the Crystallography Open Database", "before_relaxation": {"space_group": "Pmmn", "origin_choice": 2, "cell": {"a": 3.487, "b": 3.787, "c": 8.529}, "sites": [["Ti", "2a", 0.25, 0.25, 0.1108], ["O", "2b", 0.25, 0.75, 0.055], ["Br", "2b", 0.25, 0.75, 0.672]]}}, "measured": ["Measured at an unlisted temperature: a = 3.487 Å, b = 3.787 Å and c = 8.529 Å (Zeitschrift für anorganische und allgemeine Chemie 387, 137, 1972; COD 1523160). The relaxed volume is 2.8% smaller. In the measured cell, the relaxed fractional coordinates put the farthest atom 0.32 Å from its measured place."], "notes_on_the_results": {"notes": ["Relaxed TiOBr: space group Pmmn, 6 atoms in the primitive cell, 18.25 Å³ per atom, 4.36 g/cm³", "Neighbours: Ti has 4 O (2 at 2.01 and 2 at 2.03 Å) and 2 Br at 2.57 Å [TiO₄Br₂ octahedron, angles 81 to 111°]. O has 4 Ti (2 at 2.01 and 2 at 2.03 Å). Br has 2 Ti at 2.57 Å (81° apart). The shortest Ti–Ti distance is 2.87 Å.", "The strongest bonds, judged by their lengths, form layers, and the shortest contact between those is Br–Br at 4.02 Å.", "DFT ends in this structure both from the starting structure and from a learned potential's guess.", "Formation energy: −2.204 eV per atom, from ω-Ti (space group P6/mmm; PBEsol puts this form 14 meV per atom lower than hcp Ti), O₂ molecules and solid Br₂ (space group Cmce).", "Magnetism: no moments. No lower state came from starting with parallel or opposed spins.", "Band gap (PBEsol): none, so it is a metal. The density of states at the Fermi level, averaged over about 0.1 eV, is 0.55 per eV per atom."]}, "run_times": {"this_calculation": ["PBEsol single point, 14 runs: from 3 s (6 atoms, 80 k-points, spin-polarised) to 7 s (12 atoms, 96 k-points, spin-polarised, light settings) on 4 vCPUs (AMD EPYC), summing to 61 s.", "PBEsol relaxation, 4 runs (6 atoms): from 5 s (144 k-points, 3 steps) to 20 s (144 k-points, spin-polarised, 11 steps) on 4 vCPUs, summing to 55 s.", "PBEsol relaxation (6 atoms, 792 k-points, 9 steps): 18 s on 16 vCPUs (Intel Xeon).", "PBEsol single point with band energies (6 atoms, 400 k-points, bands at 338 k-points): 8 s on 4 vCPUs (AMD EPYC).", "Together these used 13 vCPU-minutes."]}}